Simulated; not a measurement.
{"formula": "PtSiSb", "space_group": "Pbca", "property": "refractive index and optical absorption", "method": {"name": "r²SCAN by independent particles, moved to HSE06's gap, without excitons, local fields, phonons or spin–orbit coupling", "program": "dft", "known_error": "In our tests on 54 crystals with direct gaps over 1.2 eV, it missed the refractive index measured below the gap by 3% on average, while Abbe numbers were about a quarter too high, and absorption near the edge was often only half the measured."}, "notes": ["If p, d or f levels of Pt and Sb form a band edge, spin–orbit coupling mixes them, which can brighten a weak or forbidden transition, though not one that parity forbids, and can shrink the spread between polarisations.", "The onsets share the error of HSE06's gap. In our tests on nine compounds of Pd, Pt or Ir without moments, none an oxide, fluoride or chloride, HSE06 missed the measured gap by 0.3 eV on average, either way.", "Coordinates of k are in the reciprocal axes of the conventional cell."], "caution": "The crystal's structure or ground state is in some doubt; see the notes after the results.", "structure": {"cell": {"a": 6.358, "b": 6.375, "c": 11.552}, "sites": [["Pt", "8c", 0.0114, 0.1188, 0.1064], ["Si", "8c", 0.1449, 0.7344, 0.5739], ["Sb", "8c", 0.1161, 0.0066, 0.3271]], "relaxed_in": "r²SCAN", "starting_structure": "a measured one from the Crystallography Open Database"}, "values": {"refractive_index_at_long_wavelengths": 4.91, "electronic_permittivity": 24.1, "refractive_index_at_589_nm": 5.29, "refractive_index_at_589_nm_by_polarisation": {"along a": 4.82, "along b": 5.02, "along c": 5.98}, "birefringence_at_long_wavelengths": 0.368, "birefringence_at_589_nm": 1.16, "abbe_number": null, "onset_of_direct_absorption_at_1_per_μm_eV": 0.97, "onset_above_band_gap_eV": 0.58, "onset_of_direct_absorption_at_10_per_μm_eV": 1.22, "direct_absorption_at_589_nm_per_μm": 45, "efficiency_of_an_ideal_solar_cell_0.5_μm_thick_by_direct_absorption_percent": 6.8}, "ground_state": {"method": "r²SCAN", "program": "dft", "energy_above_hull_meV_per_atom": 0, "magnetic_order": "none"}, "notes_on_the_results": {"notes": ["Every transition is moved up by 0.19 eV, which makes the least direct gap 0.59 eV, as in HSE06. The band gap in HSE06 is 0.39 eV, and without phonons nothing is absorbed between the two.", "The transition across r²SCAN's least direct gap, at a point near k = (0, 0.17, 0.19), is weak: its Kane energy 2|p|²/m is 0.10 eV, as a mean over polarisations (0.31 along a, 0.00 along b and 0.00 along c). The first transition at that point whose mean Kane energy is 1 eV or more lies 1.71 eV higher.", "Direct absorption that is under 1 per μm, but can still matter in a thick piece, begins at the least direct gap of 0.59 eV.", "Some polarisation reaches 1 per μm at 0.94 eV, and at 1.08 eV all of them do, a spread of 0.14 eV. By axis, it is first reached at 0.94 eV along a, 1.08 eV along b and 0.97 eV along c.", "Up to 8 eV, the mean ε₂, smoothed, has a peak of 31 at 3.1 eV.", "Light of 589 nm lies above the direct gap, so the index there is the real part of a complex one, which we haven't tested and which can change fast with the wavelength. The mean index doesn't rise from 656 nm to 486, where it is 5.35 and 4.95, so it has no Abbe number.", "Sunlight (AM1.5G) offers 67.1 mA/cm² above the band gap of 0.39 eV, of which a film 500 nm thick on a mirror, with no reflection at its front, absorbs 53.3 by direct transitions. With only the radiative loss of a perfect absorber with that gap, a film's efficiency would be 6.8%.", "The remaining notes are on the crystal's structure and ground state.", "The ground state's band edges weren't searched for again with spin–orbit coupling, so its gap with that may be too wide.", "Without spin–orbit coupling, a narrow gap in r²SCAN of a compound of Sb, Te, Hg or Tl can be too wide as well as too narrow."]}, "run_times": {"this_property": ["HSE06 single point with band energies, 3 runs (24 atoms, 54 k-points): from 64 s (bands at 8 k-points) to 2.8 min (bands at 14 k-points) on 32 vCPUs, summing to 5.1 min.", "r²SCAN single point with independent-particle optics, 2 runs (24 atoms, 64 k-points): 55 s (1 k-point for the optics, 69 empty bands) and 39 min (131 empty bands) on 4 vCPUs (AMD EPYC).", "Together these used 5.4 vCPU-hours."]}}